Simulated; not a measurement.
{"formula": "Bi2Se2S", "space_group": "R-3m", "property": "lattice thermal conductivity", "of": {"temperature_K": 300}, "method": {"name": "the phonons' Boltzmann equation with three-phonon, four-phonon and isotope scattering, and wave-like tunnelling between branches, on forces from r²SCAN+rVV10", "program": "The DFT code, phono3py 4.13 and FourPhonon 1.3, with our own scripts for the force constants", "known_error": "In our test of r²SCAN+rVV10 near 300 K on 14 crystals of layers or chains, and none of molecules, it was typically a factor of 1.4 from the measured value, and mostly too high."}, "notes": ["The crystal is taken as perfectly ordered, and any mixing of its elements on one kind of site, as in a solid solution, would usually lower the conductivity, and greatly if their masses differ widely.", "The conductivity is a mean over directions, for the perfect lattice as it is at 0 K, whether or not that survives to this temperature.", "The force constants were fitted to the forces in 114 randomly displaced supercells, with Born charges found by perturbation theory with r²SCAN.", "Across weak bonds the value is the least sure: in three layered crystals, other random supercells moved it by 11 to 24%, and the ratio of the best direction to the worst by up to 37%.", "The strongest bonds set the cubic forces' share, which says little of a loosely held atom.", "The carriers' medians are weighted by the heat that each mode carries, and that of the free path needn't be the product of the other two. These medians follow whichever modes still carry the heat, so more scattering can raise them.", "The carriers' speed along a direction is only its part that way, and the figures that name no direction are of the mean.", "Branches are counted from the lowest at each wavevector.", "The phonons' mesh has 2,601 wavevectors, and a listed mode's share of the heat is that of all its equivalent wavevectors together. The modes nearest Γ also stand for the longer waves that the mesh misses, so their shares, and those of the lowest frequencies, depend on the mesh.", "Tunnelling between branches is in the conductivity, and is left out of the shares of the heat and of the medians. Tunnelling isn't calculated again for any figure in grains, with one isotope or without four-phonon scattering.", "The grains' walls are taken to scatter every phonon.", "Wavevectors q are in the reciprocal axes of the conventional cell.", "The vibrations are calculated without spin–orbit coupling, which can shift them with such heavy atoms.", "The remaining notes are on the crystal's structure and ground state.", "Without spin–orbit coupling, the gap in r²SCAN+rVV10 of a compound of Pb, Bi or Po can be far wider than the real one, as it is in PbTe and Bi₂Te₃.", "With spin–orbit coupling a gap in r²SCAN+rVV10 is usually too narrow, so it needn't be nearer the real one than the gap without."], "caution": "The crystal's structure or ground state is in some doubt; see the notes after the results.", "structure": {"cell": {"a": 4.096, "c": 28.965}, "sites": [["Bi", "6c", 0, 0, 0.3962], ["Se", "6c", 0, 0, 0.216], ["S", "3a", 0, 0, 0]], "relaxed_in": "r²SCAN+rVV10", "starting_structure": "a calculated one from the Alexandria database"}, "values": {"conductivity_W_per_m_K": 2.3, "conductivity_by_axis_W_per_m_K": {"a": 3.1, "b": 3.1, "c": 0.94}, "isotopically_pure_conductivity_W_per_m_K": 2.4, "conductivity_in_100_nm_grains_W_per_m_K": 1.6, "lattice_thermal_diffusivity_mm2_per_s": 1.6, "isochoric_heat_capacity_MJ_per_m3_K": 1.43, "heat_carriers": {"median_free_path_nm": 35, "median_speed_km_per_s": 1.6, "median_lifetime_ps": 20, "percent_of_heat_capacity_that_carries_half_the_heat": 1.1}, "heat_carriers_along_the_best_direction": {"median_speed_km_per_s": 1.3, "median_lifetime_ps": 18, "percent_of_heat_capacity_that_carries_half_the_heat": 1.1}, "heat_carriers_along_the_worst_direction": {"median_speed_km_per_s": 1.3, "median_lifetime_ps": 87, "percent_of_heat_capacity_that_carries_half_the_heat": 0.07}, "frequency_below_which_heat_is_carried_cm-1": {"50%": 30, "90%": 111}, "percent_of_heat_by_frequency_cm-1": {"0 to 20": 33, "20 to 40": 31, "40 to 60": 15, "60 to 80": 8, "80 to 100": 2, "100 to 120": 4, "120 to 140": 4, "over 140": 4}, "percent_of_heat_by_branch": {"1": 24, "2": 21, "3": 27, "4": 7, "5": 6, "6": 2, "7 to 15": 13}, "modes_that_carry_the_most_heat": [{"branch": 3, "at": "q = (1/17, 0, 0)", "equivalent_wavevectors": 6, "frequency_cm-1": 19, "speed_km_per_s": 3.4, "lifetime_ps": 58, "percent_of_heat": 4.2}, {"branch": 3, "at": "q = (1/17, 0, 1/3)", "equivalent_wavevectors": 6, "frequency_cm-1": 19, "speed_km_per_s": 3.1, "lifetime_ps": 82, "percent_of_heat": 4.1}, {"branch": 3, "at": "q = (0, 0, 1/3)", "equivalent_wavevectors": 2, "frequency_cm-1": 9, "speed_km_per_s": 2.2, "lifetime_ps": 340, "percent_of_heat": 2.3}, {"branch": 2, "at": "q = (0, 1/17, 1/3)", "equivalent_wavevectors": 6, "frequency_cm-1": 11, "speed_km_per_s": 1.6, "lifetime_ps": 180, "percent_of_heat": 2.2}, {"branch": 1, "at": "q = (0, 1/17, 1/3)", "equivalent_wavevectors": 6, "frequency_cm-1": 11, "speed_km_per_s": 1.7, "lifetime_ps": 140, "percent_of_heat": 2.1}, {"branch": 2, "at": "q = (1/17, 0, 0)", "equivalent_wavevectors": 6, "frequency_cm-1": 11, "speed_km_per_s": 2.0, "lifetime_ps": 82, "percent_of_heat": 2.1}, {"branch": 3, "at": "q = (0, 1/17, 1/3)", "equivalent_wavevectors": 6, "frequency_cm-1": 21, "speed_km_per_s": 3.2, "lifetime_ps": 36, "percent_of_heat": 1.9}, {"branch": 1, "at": "q = (1/17, 0, 0)", "equivalent_wavevectors": 6, "frequency_cm-1": 9, "speed_km_per_s": 1.6, "lifetime_ps": 110, "percent_of_heat": 1.8}], "heat_capacity_weighted_anharmonic_linewidth_percent_of_frequency": 3.2, "cubic_forces_at_classical_thermal_displacements_percent_of_harmonic": 18, "four_phonon_percent_of_heat_carrying_phonons_scattering": 8, "tunnelling_percent_of_conductivity": 6}, "ground_state": {"method": "r²SCAN+rVV10", "program": "dft", "energy_above_hull_meV_per_atom": 0, "magnetic_order": "none"}, "notes_on_the_results": {"notes": ["The conductivity would be 8% higher without four-phonon scattering, and 3% lower in the relaxation-time approximation.", "Our own correction for the longest sound waves, which phono3py's mesh samples poorly, gives 9% of the conductivity.", "A separate calculation of its harmonic spectrum, by frozen waves, found no imaginary mode at its own wavevectors.", "The remaining notes are on the crystal's structure and ground state.", "Learned potentials relaxed some other structures of this formula and put them higher, and DFT didn't calculate them, so one may still be lower."]}, "run_times": {"this_property": ["Drawing of randomly displaced supercells: 1 s on 4 vCPUs (Intel Xeon).", "r²SCAN+rVV10 single point, 70 runs: from 6 s (30 atoms, 2×2×2 k-mesh) to 29 s (30 atoms, 36 k-points) on 16 vCPUs, summing to 13 min.", "r²SCAN+rVV10 single point, 48 runs: from 8 s (20 atoms, 2×2×2 k-mesh) to 29 s (20 atoms, 16 k-points) on 4 vCPUs (AMD EPYC), summing to 15 min.", "r²SCAN DFPT permittivity and Born charges with their ground state (5 atoms, 338 k-points, further k-points of its own for the field's response): 31 s on 16 vCPUs (AMD EPYC).", "phono3py and FourPhonon, phonon Boltzmann transport with three-phonon scattering and randomly sampled four-phonon processes, after a fit of force constants to given forces (5 atoms, 2,601 three-phonon q-points): 4.6 min on 16 vCPUs (AMD EPYC).", "Together these used 5.8 vCPU-hours."]}}